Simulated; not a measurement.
{"material": "amorphous Ta₀.₆Hf₀.₄O₂.₃ on monolayer WS₂", "family": "amorphous insulators on monolayer channels", "design": {"channel": "WS2", "host": "Ta", "guest": "Hf", "share": 0.4, "nitrogen": 0}, "what": "one periodic stack of amorphous Ta₀.₆Hf₀.₄O₂.₃ and monolayer WS₂, with two interfaces", "formula": "Hf13Ta20W12H8O80S24", "method": "A stack is periodic, with one perfect trigonal prismatic sheet of 12 formula units between the two faces of a film of the insulator. The film was melted and quenched alone by the learned potential PET-MAD, with every mass set to 25 u, and four hydrogens on each face, which extra anions balance (two H₂O in an oxide). Restraints kept it within 21 Å, the anions apart, and each hydrogen on an anion near its face. That potential, with D3's dispersion, laid the sheet on the film and set the stack's height. Then r²SCAN+rVV10 relaxed its atoms for up to about eight steps at Γ, and r²SCAN at one other k-point lined up the sheet and the film's middle by the potentials at their atoms. The insulator's edges are medians over 6 cells of the glass alone, which PET-MAD quenched and r²SCAN relaxed. They are from PBE0 with 1/ε∞ of exact exchange, in one snapshot of PET-MAD's zero-point and 300 K vibrations. The sheet is cut from the 2H crystal, as r²SCAN+rVV10 relaxes that. Its edges are the free sheet's in HSE06, each moved as spin–orbit coupling moves r²SCAN's. The code is our DFT code, but for the crystal, the spin–orbit shifts and the glass's ε∞, which are VASP's.", "check_against_measurements": {"summary": "This method failed its check, against 20 barriers for holes by photoemission on MoS₂ and WS₂ of one or more layers. A change of insulator was 1.31 eV off (root mean square), where 0.5 was allowed and predicting no change gives 1.28. The values were 1.0 eV off, and the worst, one each of TiO₂ and ZnO, 2.5 eV. Three changes of channel on silica were 0.95 eV off, against 0.57. Six conduction edges by internal photoemission were from 0.4 eV too low to 1.4 eV too high. These figures are from before hydrogen was tethered to the anions in the melt. The channel's gap, which the barrier for electrons subtracts, is unchecked, as are the density, the permittivity and the bonds.", "properties": {}}, "caveats": ["The barriers rest on the dipoles of the film's faces, which the potential and the assumed amount of hydrogen set, and the standard errors leave that out. The potential feels no long-range field, and nothing keeps a film unpolarised. So a stack's barriers are for the film's middle, between faces whose own can differ by 2 eV. An insulator that is grown on a sheet may meet it quite differently, and its screening of the sheet's gap isn't included.", "A stack has a gap if r²SCAN gives it over 0.3 eV at its one k-point. The others are averaged in, and the mean is unsound if they are the majority.", "By our own rule, a cell is partly crystallised if its cations' strongest Bragg peak is over half a perfect crystal's. Glassy ones have 0.15 to 0.4 of it, and some lie between.", "The hybrid's gaps of these glasses can miss those of real films by about 2 eV either way. Silica's is 9.9 eV against a measured 8.9 (Afanas'ev and Stesmans, 2000).", "The quick quench leaves defects in some films, such as molecules of water, or silicon with under four anions."], "this_stack": {"electron_barrier_ev": 0.996, "hole_barrier_ev": 2.549, "r2scan_gap_at_one_k_point_ev": 2.473}, "mean_of_all_stacks": {"electron_barrier_ev": 1.111, "hole_barrier_ev": 2.431, "percent_with_a_gap": 100.0}, "partly_crystallised": false, "strongest_bragg_peak_of_the_cations": 0.224, "closest_pair_across_without_hydrogen": {"atoms": "S–O", "angstrom": 2.95}, "hydrogens_on_no_anion": 0, "oxygens_with_two_or_more_hydrogens": 1, "quench_ps": 14.4, "structure_from_learned_potential": {"lattice_angstrom": [[10.97, 0.0, 0.0], [-5.485, 9.5, 0.0], [0.0, 0.0, 23.887]], "sites_fractional": [["W", 0.139, 0.6582, 0.054], ["S", 0.8038, 0.3238, 0.9885], ["S", 0.8067, 0.3253, 0.1189], ["W", 0.306, 0.9913, 0.0549], ["S", 0.9731, 0.6584, 0.9884], ["S", 0.9726, 0.6575, 0.1194], ["W", 0.139, 0.1574, 0.054], ["S", 0.8067, 0.8251, 0.9884], ["S", 0.8057, 0.8249, 0.1194], ["W", 0.3058, 0.4917, 0.0534], ["S", 0.973, 0.1566, 0.9885], ["S", 0.9725, 0.1587, 0.119], ["W", 0.4726, 0.8247, 0.0542], ["S", 0.1397, 0.4924, 0.9883], ["S", 0.1368, 0.4888, 0.1177], ["W", 0.4723, 0.3248, 0.0541], ["S", 0.1405, 0.9912, 0.9893], ["S", 0.1391, 0.9919, 0.12], ["W", 0.6396, 0.6581, 0.0538], ["S", 0.3054, 0.3244, 0.9887], ["S", 0.3045, 0.326, 0.1185], ["W", 0.8061, 0.9909, 0.0539], ["S", 0.473, 0.6588, 0.9884], ["S", 0.4717, 0.6573, 0.1191], ["W", 0.6386, 0.1576, 0.0544], ["S", 0.3063, 0.8251, 0.989], ["S", 0.3055, 0.8234, 0.1198], ["W", 0.8055, 0.4916, 0.0538], ["S", 0.4723, 0.1575, 0.9891], ["S", 0.473, 0.1591, 0.1199], ["W", 0.9727, 0.8246, 0.0542], ["S", 0.6383, 0.4908, 0.9884], ["S", 0.6388, 0.4914, 0.1193], ["W", 0.9715, 0.3234, 0.053], ["S", 0.6393, 0.9911, 0.9888], ["S", 0.6398, 0.9913, 0.1196], ["O", 0.8453, 0.3369, 0.4911], ["Ta", 0.0947, 0.4787, 0.2833], ["O", 0.2445, 0.1799, 0.5308], ["Ta", 0.5729, 0.1728, 0.3629], ["O", 0.3022, 0.5649, 0.7593], ["O", 0.5281, 0.8944, 0.4819], ["O", 0.1795, 0.2964, 0.6405], ["O", 0.8017, 0.0381, 0.5012], ["O", 0.6589, 0.8633, 0.6126], ["O", 0.5697, 0.0218, 0.6755], ["O", 0.6761, 0.7584, 0.4861], ["Hf", 0.0477, 0.9089, 0.6895], ["Ta", 0.7447, 0.6852, 0.7609], ["O", 0.5884, 0.1432, 0.5542], ["O", 0.7561, 0.0924, 0.7601], ["O", 0.999, 0.5725, 0.2966], ["O", 0.398, 0.561, 0.6275], ["O", 0.0726, 0.385, 0.7191], ["Ta", 0.8365, 0.5638, 0.6045], ["O", 0.69, 0.3823, 0.5967], ["O", 0.8948, 0.057, 0.3107], ["Hf", 0.5971, 0.662, 0.6406], ["O", 0.25, 0.578, 0.3436], ["O", 0.1345, 0.0556, 0.2934], ["O", 0.8988, 0.3595, 0.7895], ["Ta", 0.2671, 0.4595, 0.6855], ["Hf", 0.5378, 0.3541, 0.7203], ["O", 0.2955, 0.9131, 0.8163], ["O", 0.9813, 0.3405, 0.8832], ["O", 0.6495, 0.1019, 0.2976], ["O", 0.9349, 0.3115, 0.252], ["O", 0.8448, 0.1946, 0.6564], ["Hf", 0.2664, 0.7418, 0.7557], ["O", 0.5576, 0.4407, 0.4992], ["O", 0.4029, 0.298, 0.2291], ["O", 0.2212, 0.595, 0.2274], ["O", 0.8288, 0.0259, 0.866], ["Hf", 0.848, 0.5588, 0.3528], ["O", 0.9171, 0.7249, 0.7348], ["O", 0.8051, 0.801, 0.8236], ["Ta", 0.2647, 0.0601, 0.8188], ["O", 0.4337, 0.1723, 0.7726], ["O", 0.9019, 0.9631, 0.7332], ["O", 0.4391, 0.2011, 0.3262], ["O", 0.5861, 0.2418, 0.4344], ["Hf", 0.6649, 0.332, 0.5115], ["O", 0.8989, 0.4967, 0.6734], ["O", 0.6754, 0.2737, 0.7258], ["O", 0.6396, 0.1404, 0.8444], ["O", 0.7551, 0.342, 0.3413], ["O", 0.4476, 0.9696, 0.3752], ["Ta", 0.492, 0.0847, 0.6204], ["O", 0.9582, 0.5908, 0.4168], ["Ta", 0.3431, 0.8489, 0.4994], ["Ta", 0.1223, 0.1429, 0.5907], ["O", 0.3792, 0.3954, 0.7195], ["Ta", 0.842, 0.1937, 0.3152], ["O", 0.2288, 0.6373, 0.6715], ["Ta", 0.8704, 0.3359, 0.7072], ["O", 0.7471, 0.1115, 0.3972], ["O", 0.6709, 0.5416, 0.6762], ["O", 0.202, 0.842, 0.6976], ["O", 0.2727, 0.7349, 0.433], ["O", 0.3304, 0.92, 0.593], ["O", 0.9232, 0.9898, 0.6288], ["O", 0.6328, 0.501, 0.7855], ["Ta", 0.9554, 0.0023, 0.8141], ["O", 0.061, 0.2129, 0.4377], ["O", 0.1039, 0.4492, 0.4739], ["O", 0.2624, 0.695, 0.5521], ["O", 0.1859, 0.0515, 0.6373], ["O", 0.0137, 0.233, 0.559], ["O", 0.3573, 0.0229, 0.484], ["O", 0.4064, 0.8149, 0.2845], ["O", 0.3945, 0.5327, 0.4369], ["O", 0.8338, 0.5524, 0.5213], ["O", 0.3498, 0.2171, 0.8731], ["O", 0.1325, 0.6172, 0.8136], ["Ta", 0.9746, 0.946, 0.3469], ["Hf", 0.5522, 0.0671, 0.7666], ["O", 0.837, 0.9138, 0.4038], ["O", 0.0888, 0.9979, 0.8622], ["Hf", 0.1185, 0.4349, 0.8044], ["O", 0.4573, 0.2133, 0.6545], ["O", 0.1246, 0.7997, 0.5015], ["O", 0.0219, 0.2019, 0.8066], ["Ta", 0.6922, 0.9396, 0.434], ["O", 0.9039, 0.7635, 0.3251], ["O", 0.7524, 0.6886, 0.5862], ["O", 0.5566, 0.7867, 0.3829], ["Hf", 0.0265, 0.5832, 0.4925], ["Ta", 0.9536, 0.2441, 0.4904], ["O", 0.2888, 0.4257, 0.8515], ["O", 0.0049, 0.9657, 0.533], ["O", 0.6485, 0.7607, 0.7146], ["Ta", 0.3881, 0.7768, 0.3646], ["Ta", 0.8259, 0.1834, 0.836], ["O", 0.4686, 0.8636, 0.765], ["Hf", 0.1964, 0.4113, 0.4055], ["Ta", 0.1745, 0.7313, 0.6203], ["Hf", 0.8055, 0.8823, 0.5533], ["O", 0.1105, 0.9829, 0.4021], ["Ta", 0.5775, 0.5759, 0.4501], ["Hf", 0.7672, 0.9957, 0.6815], ["O", 0.1407, 0.0378, 0.7602], ["O", 0.2831, 0.3147, 0.3633], ["O", 0.0174, 0.5657, 0.5822], ["Hf", 0.1666, 0.0003, 0.4813], ["Ta", 0.2912, 0.2336, 0.2971], ["O", 0.0198, 0.3487, 0.3524], ["O", 0.6726, 0.5561, 0.3895], ["O", 0.0097, 0.7628, 0.6256], ["O", 0.2093, 0.3494, 0.2626], ["H", 0.2394, 0.3743, 0.2241], ["H", 0.3025, 0.6866, 0.2374], ["H", 0.471, 0.2716, 0.2183], ["H", 0.477, 0.9113, 0.2751], ["H", 0.4509, 0.2755, 0.8725], ["H", 0.3729, 0.4814, 0.8293], ["H", 0.9627, 0.4089, 0.9008], ["H", 0.294, 0.3428, 0.8646]]}, "structure_after_r2scan": {"lattice_angstrom": [[10.97, 0.0, 0.0], [-5.485, 9.5, 0.0], [0.0, 0.0, 23.887]], "sites_fractional": [["W", 0.097, 0.631, 0.0578], ["S", 0.7631, 0.2969, 0.991], ["S", 0.7632, 0.2968, 0.1225], ["W", 0.2634, 0.9636, 0.0573], ["S", 0.9311, 0.631, 0.9915], ["S", 0.9293, 0.6297, 0.1232], ["W", 0.0962, 0.13, 0.0571], ["S", 0.7643, 0.7973, 0.9911], ["S", 0.7632, 0.797, 0.1228], ["W", 0.2638, 0.4639, 0.0571], ["S", 0.9303, 0.1301, 0.9913], ["S", 0.9297, 0.1303, 0.1228], ["W", 0.4302, 0.797, 0.0571], ["S", 0.0979, 0.4657, 0.9923], ["S", 0.0951, 0.4616, 0.1223], ["W", 0.43, 0.297, 0.0568], ["S", 0.0965, 0.963, 0.992], ["S", 0.0968, 0.9639, 0.1232], ["W", 0.5972, 0.6307, 0.0568], ["S", 0.2627, 0.2968, 0.9913], ["S", 0.2628, 0.2968, 0.1223], ["W", 0.7636, 0.9635, 0.0569], ["S", 0.4302, 0.6306, 0.9913], ["S", 0.4309, 0.6304, 0.1227], ["W", 0.5967, 0.13, 0.0567], ["S", 0.2632, 0.7969, 0.9916], ["S", 0.2642, 0.7978, 0.1232], ["W", 0.7638, 0.4638, 0.0567], ["S", 0.4295, 0.1296, 0.9912], ["S", 0.4308, 0.1307, 0.1226], ["W", 0.93, 0.7968, 0.0574], ["S", 0.5968, 0.4637, 0.991], ["S", 0.5973, 0.4638, 0.1222], ["W", 0.9296, 0.2964, 0.0567], ["S", 0.5967, 0.9632, 0.9911], ["S", 0.5971, 0.964, 0.1227], ["O", 0.854, 0.337, 0.4957], ["Ta", 0.1059, 0.4831, 0.2847], ["O", 0.2559, 0.1811, 0.5314], ["Ta", 0.5822, 0.1783, 0.3636], ["O", 0.3154, 0.5667, 0.7532], ["O", 0.5356, 0.9066, 0.4837], ["O", 0.2135, 0.3051, 0.6406], ["O", 0.8118, 0.0422, 0.5033], ["O", 0.6731, 0.865, 0.6187], ["O", 0.5462, 0.0479, 0.6703], ["O", 0.6863, 0.7668, 0.4872], ["Hf", 0.0698, 0.9182, 0.6894], ["Ta", 0.7834, 0.7035, 0.7632], ["O", 0.5605, 0.1508, 0.5537], ["O", 0.7629, 0.0952, 0.7559], ["O", 0.0122, 0.5781, 0.3002], ["O", 0.4092, 0.5953, 0.6189], ["O", 0.0864, 0.3867, 0.7128], ["Ta", 0.8457, 0.5679, 0.6054], ["O", 0.7135, 0.3826, 0.5977], ["O", 0.8986, 0.0593, 0.309], ["Hf", 0.6004, 0.6516, 0.6463], ["O", 0.2597, 0.5798, 0.3458], ["O", 0.1405, 0.0599, 0.2921], ["O", 0.9127, 0.3613, 0.784], ["Ta", 0.2856, 0.481, 0.6763], ["Hf", 0.5712, 0.3778, 0.7184], ["O", 0.3426, 0.9445, 0.8084], ["O", 0.9873, 0.3426, 0.8787], ["O", 0.6569, 0.108, 0.2982], ["O", 0.9442, 0.3185, 0.2531], ["O", 0.8491, 0.1845, 0.6536], ["Hf", 0.2867, 0.7495, 0.7491], ["O", 0.5659, 0.4476, 0.5031], ["O", 0.4182, 0.3182, 0.2333], ["O", 0.2306, 0.5989, 0.2285], ["O", 0.84, 0.0298, 0.862], ["Hf", 0.8555, 0.5622, 0.353], ["O", 0.9537, 0.7374, 0.7361], ["O", 0.8444, 0.8076, 0.829], ["Ta", 0.2951, 0.0823, 0.8169], ["O", 0.451, 0.196, 0.7662], ["O", 0.9187, 0.9604, 0.7384], ["O", 0.4475, 0.2037, 0.3264], ["O", 0.5996, 0.2512, 0.4348], ["Hf", 0.6751, 0.34, 0.5121], ["O", 0.9211, 0.5016, 0.6722], ["O", 0.6922, 0.2848, 0.7235], ["O", 0.6509, 0.1497, 0.839], ["O", 0.7656, 0.3463, 0.3417], ["O", 0.462, 0.9758, 0.3771], ["Ta", 0.4577, 0.1006, 0.6186], ["O", 0.9627, 0.5892, 0.4171], ["Ta", 0.351, 0.8652, 0.4976], ["Ta", 0.1386, 0.1459, 0.5914], ["O", 0.451, 0.4716, 0.7003], ["Ta", 0.8498, 0.1987, 0.3153], ["O", 0.2327, 0.6401, 0.6687], ["Ta", 0.8836, 0.3341, 0.7022], ["O", 0.7578, 0.1174, 0.398], ["O", 0.7179, 0.5599, 0.6752], ["O", 0.2253, 0.855, 0.6929], ["O", 0.2778, 0.7436, 0.4322], ["O", 0.3218, 0.9196, 0.5834], ["O", 0.9465, 0.9911, 0.6344], ["O", 0.6619, 0.5188, 0.7851], ["Ta", 0.9806, 0.0134, 0.8178], ["O", 0.0734, 0.2137, 0.4427], ["O", 0.1112, 0.4512, 0.4738], ["O", 0.255, 0.695, 0.5448], ["O", 0.2169, 0.0566, 0.6354], ["O", 0.0301, 0.2383, 0.563], ["O", 0.3534, 0.0286, 0.4745], ["O", 0.4095, 0.8209, 0.2854], ["O", 0.4025, 0.5328, 0.4384], ["O", 0.843, 0.5611, 0.5211], ["O", 0.3836, 0.2495, 0.8662], ["O", 0.1517, 0.6268, 0.8073], ["Ta", 0.9763, 0.9458, 0.3436], ["Hf", 0.5573, 0.0736, 0.7605], ["O", 0.8422, 0.9188, 0.4024], ["O", 0.1261, 0.0253, 0.8638], ["Hf", 0.1299, 0.4401, 0.7985], ["O", 0.4695, 0.2596, 0.6506], ["O", 0.1232, 0.8072, 0.4987], ["O", 0.0349, 0.2065, 0.8027], ["Ta", 0.7019, 0.9462, 0.4355], ["O", 0.9044, 0.7627, 0.3224], ["O", 0.7498, 0.6855, 0.5864], ["O", 0.5621, 0.7909, 0.386], ["Hf", 0.0389, 0.5918, 0.4926], ["Ta", 0.9656, 0.2482, 0.4946], ["O", 0.2989, 0.4387, 0.8495], ["O", 0.0106, 0.9715, 0.5362], ["O", 0.6752, 0.7646, 0.7171], ["Ta", 0.3949, 0.7812, 0.3653], ["Ta", 0.834, 0.1868, 0.8319], ["O", 0.4912, 0.8699, 0.7521], ["Hf", 0.2042, 0.4116, 0.4071], ["Ta", 0.18, 0.7345, 0.6155], ["Hf", 0.8085, 0.8807, 0.5565], ["O", 0.1095, 0.9797, 0.399], ["Ta", 0.5864, 0.581, 0.4528], ["Hf", 0.7864, 0.9925, 0.6844], ["O", 0.1644, 0.0495, 0.76], ["O", 0.2881, 0.3099, 0.3664], ["O", 0.0237, 0.5656, 0.5812], ["Hf", 0.1623, 0.0033, 0.4784], ["Ta", 0.2984, 0.2372, 0.2986], ["O", 0.0293, 0.3479, 0.3534], ["O", 0.6814, 0.5593, 0.393], ["O", 0.0207, 0.7691, 0.6247], ["O", 0.2205, 0.3586, 0.2661], ["H", 0.262, 0.3927, 0.2295], ["H", 0.3084, 0.6937, 0.2376], ["H", 0.4866, 0.2908, 0.2238], ["H", 0.482, 0.9165, 0.2759], ["H", 0.4846, 0.3093, 0.864], ["H", 0.3858, 0.5099, 0.8324], ["H", 0.97, 0.4108, 0.897], ["H", 0.3155, 0.3615, 0.8617]]}, "definitions": "The barrier for holes is the channel's valence edge less the insulator's, and that for electrons is the insulator's conduction edge less the channel's. By our own rule, the glass's valence edge passes over one filled level for every 20 anions, which in oxides usually puts it 0.2 to 0.7 eV under the highest, and with nitrogen can put it further. Its conduction edge passes over up to as many empty levels that are spread over fewer than ten atoms.", "run_times": ["r²SCAN and HSE06 on the channel in our DFT code, 2 runs (3 to 12 atoms): 22 to 28 s each on 16 vCPUs (AMD EPYC, Intel Xeon).", "melt, quench and vibrations of the glass with PET-MAD, 6 runs (99 atoms): 2,014 to 2,420 s each on 4 vCPUs (AMD EPYC).", "r²SCAN relaxation of the glass in our DFT code, 6 runs (99 atoms): 110 to 450 s each on 16 vCPUs (AMD EPYC, Intel Xeon).", "levels of the glass in our DFT code, once with HSE06 and twice with dielectric-dependent PBE0, 6 runs (99 atoms): 310 to 580 s each on 16 vCPUs (AMD EPYC, Intel Xeon).", "melt and quench of the film with PET-MAD, 16 runs (121 atoms): 1,759 to 2,041 s each on 4 vCPUs (AMD EPYC).", "relaxation of the sheet on the film with PET-MAD and D3, 16 runs (157 atoms): 430 to 992 s each on 4 vCPUs (AMD EPYC).", "r²SCAN+rVV10 relaxation of the stack in our DFT code, 16 runs (157 atoms): 80 to 158 s each on 16 vCPUs (AMD EPYC, Intel Xeon)."]}